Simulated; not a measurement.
{"formula": "InAl3As4", "space_group": "P-43m", "property": "a calculation that gave no result", "of": {"calculation": "a search for hops corrected by DFT", "settings": {"ion": "Al", "by": "vacancy", "directions": 1}}, "method": {"name": "a search for hops corrected by DFT, for the crystal as relaxed in r²SCAN", "program": "UPET 0.3.1, and the DFT code"}, "notes": ["The remaining notes are on the crystal's structure and ground state.", "The gap in r²SCAN is typically 20 to 30% too narrow, by our tests."], "structure": {"cell": {"a": 5.78}, "sites": [["In", "1a", 0, 0, 0], ["Al", "3c", 0, 0.5, 0.5], ["As", "4e", 0.2606, 0.2606, 0.2606]], "relaxed_in": "r²SCAN", "starting_structure": "an ordered model of a disordered alloy, made by putting other elements into a structure from the Materials Project or the Crystallography Open Database and relaxing it with the learned potential PET-OMat"}, "ground_state": {"method": "r²SCAN", "program": "dft", "energy_above_hull_meV_per_atom": 11, "magnetic_order": "none"}, "notes_on_the_results": {"notes": ["No barrier is given for Al by vacancies, since DFT didn't settle the saddle in 10 steps from the learned potential's structure. The search ran in the learned potential PET-MAD, in a supercell of 64 atoms that repeats every 11.6 Å, with the crystal's lattice held. The vacancy is made by removing Al³⁺, against a uniform background charge. A real vacancy may take a lower charge than that. Energies are counted from the vacancy's lowest form, and the potential's values, with the same correction for the cell's size, are in brackets. Those come from structures that the potential relaxed and DFT didn't. The hop calculated in r²SCAN is one of 4.09 Å along ⟨110⟩, with its saddle at 1.85 eV (1.67). DFT's steps broke off before they had settled the saddle at 1.85 eV, so that energy is only the last step's, and is no result. The potential's own energies, on structures that it relaxed and DFT didn't, give 1.67 eV. Taken as they stand, DFT's give a path in all three directions at 1.85 eV, which includes +0.04 eV for the cell's size, from structures that the potential relaxed and DFT didn't. That figure comes from a run that broke down, so it is no result. In the supercell the potential has 1.62 eV for the saddle that limits its own easiest path, and on the same structures, with no atom moved, a second potential, PET-OMat, has 1.27 eV."]}, "run_times": {"this_calculation": ["The learned potential PET-MAD, relaxations and nudged elastic bands for a vacancy's hops (63 atoms, at least 2 paths, minima and saddles relaxed again with 255 atoms): 2.3 min on 16 vCPUs (Intel Xeon).", "The learned potential PET-MAD, finite-difference Hessian to precondition DFT's steps, 2 runs (63 atoms): 57 to 58 s each on 4 vCPUs (AMD EPYC).", "r²SCAN single point, 14 runs (63 atoms, 1 k-point, charged cell): 30 to 69 s each on 4 vCPUs, summing to 11 min.", "Together these used 89 vCPU-minutes."]}}